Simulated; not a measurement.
{"reaction": "ZnCl(NiPr2) → ZnHCl + iPrN=CMe2", "what": "β-Hydride elimination from NiPr2 in chloro(diisopropylamido)zinc, in the gas", "ligands": {"NiPr2": "diisopropylamido"}, "about": "Each species is calculated as one uncharged molecule in vacuum, in its lowest form found, whatever its form in a real solid, liquid or vapour. Molecules are chosen to fill series, and some have never been made.", "series": ["β-Hydride elimination from X in ZnClX, in the gas", "β-Hydride elimination from NiPr2 in Zn(NiPr2)Z, in the gas"], "method": {"program": "The DFT code, in Gaussian basis sets, with all electrons and scalar relativity (X2C).", "structures": "Shapes, conformers and spins were searched with the learned potential OrbMol-v2. The lowest few of each spin were then relaxed in PBE0-D3(BJ), which also gave the harmonic vibrations. That used x2c-TZVPPall on C and H, and the energies' basis on other atoms.", "energies": "Single points on those structures, each with a search for lower electronic states, in x2c-TZVPPall (quadruple zeta from K on) with added diffuse functions, and with no counterpoise correction. Open shells are unrestricted, and so is a singlet where that lowers it. Each species has the spin that is lowest in ωB97M-V, which is the main method. ωB97M(2) is a double hybrid.", "CCSD(T)": "On restricted Hartree–Fock orbitals, in x2c-TZVPPall, plus MP2's change on going to x2c-QZVPPall with added diffuse functions. Hf to Hg instead have cc-pwCVTZ-PP and cc-pwCVQZ-PP, with core potentials. The valence is correlated, with any shells just under it, and the rest is frozen. It isn't extrapolated to a complete basis.", "thermal_terms": "An ideal gas at 1 bar, of rigid rotors with PBE0-D3(BJ)'s unscaled harmonic vibrations. The entropy of modes under about 100 cm⁻¹ is damped by Grimme's formula. Only one conformer counts, so entropies and free energies of floppy molecules are rough. All the methods share these terms, and the spin–orbit shift.", "charges_and_bond_orders": "Intrinsic charges and spin populations come from the DFT code's own form of intrinsic atomic orbitals, and bond orders are Wiberg–Mayer indices in similar orbitals.", "spin_orbit_coupling": "Only degenerate radicals' first-order lowering is counted, from their PBE0 orbitals, or for a free atom from the DFT code's built-in PBE atom."}, "check_against_measurements": "This kind of step is unchecked, as the check had no such case. On 16 measured enthalpies of reductive elimination (of H2, CH4, SiH4 or a halogen, mostly from groups 13 and 14), ωB97M-V is off by a mean of 11 kJ/mol (3.7%), and passes the marks that were set beforehand.", "check_of_the_search": "Of 139 random reactions that were searched again, with 2.5 times the effort and other random starts, 0 of 263 species and 2 of 32 saddles came out over 4 kJ/mol lower. The largest fall in a barrier was 41 kJ/mol (13%). The reaction enthalpies moved by a mean of 0.1 kJ/mol (0.04%). That leaves out 1 whose repeat hadn't ended.", "products_less_reactants": {"enthalpy_at_298_K_kJ_per_mol": {"ωB97M-V": 78.4, "PBE0-D3(BJ)": 87.7, "r²SCAN-D4": 82.6, "ωB97M(2)": 88.7, "CCSD(T)": 101.1}, "agreement": "The 5 values agree on its sign. They span 23 kJ/mol, or 29% of ωB97M-V's.", "its_parts_kJ_per_mol": {"ωB97M-V electronic energy": 94.2, "spin–orbit shift": 0.0, "PBE0-D3(BJ) zero-point energy": -17.4, "heating to 298 K": 1.7}, "PBE0-D3(BJ)_entropy_at_298_K_J_per_mol_K": 161, "ωB97M-V_Gibbs_energy_at_1_bar_kJ_per_mol": {"298 K": 30, "500 K": -4, "700 K": -39}, "D3(BJ)_dispersion's_part_of_PBE0's_value_kJ_per_mol": 15.7}, "barrier": {"path": "One step, in the reactant's spin, in which a hydrogen moves from the ligand's β carbon to the centre, through a four-membered ring. No other mechanism was searched, and one may be faster.", "search": "It's the lowest found in 24 tries with the learned potential OrbMol-v2, refined in PBE0-D3(BJ). It was followed downhill to both sides in PBE0-D3(BJ) too.", "check_against_measurements": "This reaction counts as unchecked, as the check had too few cases like it. A check on 9 measured activation energies (of β-hydride elimination from alkyls of B, Al and Ga, and of the decay of SiH4, Si2H6 and GeH4) missed its marks, as only 5 gave a saddle in PBE0. With ωB97M-V added for such saddles, 9 of the same cases give one, and ωB97M-V is off by a mean of 10 kJ/mol (6.3%), and most on Si2H6, whose saddle lies under its products. Its changes between like molecules are 83% off, and too few are clear for a verdict.", "from_the_separate_reactants_to_the_saddle_without_tunnelling": {"enthalpy_at_298_K_kJ_per_mol": {"ωB97M-V": 165.7, "PBE0-D3(BJ)": 163.3, "r²SCAN-D4": 153.6, "ωB97M(2)": 168.7, "CCSD(T)": 163.0}, "agreement": "The 5 values agree on its sign. They span 15 kJ/mol, or 9% of ωB97M-V's.", "its_parts_kJ_per_mol": {"ωB97M-V electronic energy": 182.2, "spin–orbit shift": 0.0, "PBE0-D3(BJ) zero-point energy": -15.1, "heating to 298 K": -1.4}, "PBE0-D3(BJ)_entropy_at_298_K_J_per_mol_K": -14, "ωB97M-V_Gibbs_energy_at_1_bar_kJ_per_mol": {"298 K": 170, "500 K": 171, "700 K": 172}, "D3(BJ)_dispersion's_part_of_PBE0's_value_kJ_per_mol": -2.0}, "saddle_in_PBE0-D3(BJ)": {"imaginary_wavenumber_cm⁻¹": 778, "breaking": [{"bond": "C–H", "length_Å": 1.607, "order": 0.42}, {"bond": "Zn–N", "length_Å": 1.993, "order": 0.22}], "forming": [{"bond": "Zn–H", "length_Å": 1.71, "order": 0.16}], "moving_hydrogen's_intrinsic_charge_e": -0.37, "centre's_intrinsic_charge_e": 1.41, "atoms_Å": "Zn 0.000 0.000 0.000; Cl 1.897 -0.160 0.894; C -2.908 -0.397 -1.824; C -1.979 0.395 -0.946; C -1.801 1.825 -1.399; N -1.938 0.232 0.402; C -2.534 -0.959 0.999; C -1.662 -2.202 0.840; C -2.782 -0.672 2.468; H -2.693 -0.211 -2.875; H -3.929 -0.059 -1.617; H -2.861 -1.467 -1.635; H -0.606 -0.133 -1.593; H -1.083 2.355 -0.771; H -1.490 1.885 -2.441; H -2.766 2.327 -1.279; H -3.504 -1.156 0.524; H -1.428 -2.418 -0.208; H -0.720 -2.081 1.388; H -2.154 -3.087 1.249; H -3.248 -1.527 2.961; H -1.838 -0.455 2.972; H -3.431 0.197 2.583"}}, "rates": {"method": "Transition-state theory for this one path, with no tunnelling or recrossing. It's capped where the step or its reverse would outrun the collisions of hard spheres 5 Å across. It's the forward rate alone, in the high-pressure limit, so a small molecule at a reactor's pressure can be far slower, and a surface far faster. The rates aren't checked against measurements, and an error of 10 kJ/mol changes one 8-fold at 300 °C. The methods share their entropies, whose error can be tenfold too, and isn't in the spread.", "200 °C": {"log10_of_the_rate_per_s": {"ωB97M-V": -5.9, "PBE0-D3(BJ)": -5.6, "r²SCAN-D4": -4.6, "ωB97M(2)": -6.2, "CCSD(T)": -5.6}, "spread_across_methods_in_powers_of_ten": 1.7, "in_ωB97M-V": {"set_by": "the saddle", "ΔH_kJ_per_mol": 166, "log10_of_the_prefactor_of_exp(−ΔH/RT)_per_s": 12.4}}, "300 °C": {"log10_of_the_rate_per_s": {"ωB97M-V": -2.6, "PBE0-D3(BJ)": -2.4, "r²SCAN-D4": -1.5, "ωB97M(2)": -2.9, "CCSD(T)": -2.3}, "spread_across_methods_in_powers_of_ten": 1.4, "in_ωB97M-V": {"set_by": "the saddle", "ΔH_kJ_per_mol": 166, "log10_of_the_prefactor_of_exp(−ΔH/RT)_per_s": 12.5}}, "400 °C": {"log10_of_the_rate_per_s": {"ωB97M-V": -0.2, "PBE0-D3(BJ)": 0.0, "r²SCAN-D4": 0.7, "ωB97M(2)": -0.5, "CCSD(T)": 0.0}, "spread_across_methods_in_powers_of_ten": 1.2, "in_ωB97M-V": {"set_by": "the saddle", "ΔH_kJ_per_mol": 166, "log10_of_the_prefactor_of_exp(−ΔH/RT)_per_s": 12.6}}}, "species": [{"species": "ZnCl(NiPr2)", "name": "chloro(diisopropylamido)zinc", "formula": "C6H14ClNZn", "spin": "singlet", "starts_relaxed": {"by the learned potential": 32, "by DFT, until clearly higher": 2}, "in_PBE0-D3(BJ)": {"bonds_to_the_centre": [{"ligand": "Cl", "count": 1, "distances_Å": {"Zn–Cl": 2.08}, "bond_order": 0.48, "relaxed_force_constant_N_per_m": 254, "ligand's_intrinsic_charge_e": -0.69}, {"ligand": "NiPr2", "count": 1, "distances_Å": {"Zn–N": 1.802}, "bond_order": 0.55, "relaxed_force_constant_N_per_m": 350, "ligand's_intrinsic_charge_e": -0.64}], "angles_degrees": {"Cl–Zn–N": [180]}, "centre's_charge_e": {"intrinsic": 1.33, "Bader": 1.07}, "dipole_moment_D": 2.9, "highest_filled_level_eV": -6.06, "orbital_gap_eV": 5.51, "zero_point_energy_kJ_per_mol": 512.2, "entropy_at_298_K_J_per_mol_K": 470, "strongest_harmonic_infrared_bands_[cm⁻¹,km/mol]": [[1229, 104], [2974, 62], [3013, 57], [3042, 48], [3128, 126]], "atoms_Å": "Zn 0.000 0.000 0.000; Cl 0.948 1.535 1.036; C -2.341 -1.155 -2.843; C -0.910 -1.312 -2.341; C -0.038 -0.197 -2.888; N -0.822 -1.329 -0.896; C -1.411 -2.448 -0.190; C -0.689 -3.764 -0.463; C -1.424 -2.157 1.299; H -2.375 -1.177 -3.935; H -2.757 -0.204 -2.502; H -2.987 -1.955 -2.479; H -0.515 -2.257 -2.744; H 1.005 -0.327 -2.585; H -0.068 -0.165 -3.977; H -0.393 0.778 -2.530; H -2.458 -2.569 -0.504; H -0.679 -4.006 -1.526; H 0.347 -3.701 -0.121; H -1.178 -4.591 0.058; H -1.876 -2.975 1.862; H -0.400 -2.038 1.676; H -1.988 -1.247 1.518"}}, {"species": "ZnHCl", "name": "chlorohydridozinc", "formula": "HClZn", "spin": "singlet", "starts_relaxed": {"by the learned potential": 8, "by DFT, until clearly higher": 3}, "in_PBE0-D3(BJ)": {"bonds_to_the_centre": [{"ligand": "H", "count": 1, "distances_Å": {"Zn–H": 1.502}, "bond_order": 0.66, "relaxed_force_constant_N_per_m": 242, "ligand's_intrinsic_charge_e": -0.43}, {"ligand": "Cl", "count": 1, "distances_Å": {"Zn–Cl": 2.084}, "bond_order": 0.4, "relaxed_force_constant_N_per_m": 253, "ligand's_intrinsic_charge_e": -0.72}], "angles_degrees": {"Cl–Zn–H": [180]}, "centre's_charge_e": {"intrinsic": 1.16, "Bader": 0.89}, "dipole_moment_D": 1.76, "highest_filled_level_eV": -8.93, "orbital_gap_eV": 8.27, "zero_point_energy_kJ_per_mol": 20.2, "entropy_at_298_K_J_per_mol_K": 244, "strongest_harmonic_infrared_bands_[cm⁻¹,km/mol]": [[431, 35], [457, 128], [2034, 70]], "atoms_Å": "Zn 0.000 0.000 0.000; H 1.409 -0.118 0.508; Cl -1.954 0.163 -0.706"}}, {"species": "iPrN=CMe2", "name": "N-isopropyl-2-propanimine", "formula": "C6H13N", "smiles": "CC(C)=NC(C)C", "spin": "singlet"}], "run_times": ["search over shapes, conformers and spins, with the learned potential OrbMol-v2, 3 runs (3 to 23 atoms): 12 to 141 s each on 4 vCPUs (AMD EPYC).", "PBE0-D3(BJ) relaxations and vibrations, in the DFT code, 2 runs (20 to 23 atoms): 37 to 343 s each on 8 vCPUs (AMD EPYC).", "single points in four functionals, with PBE0's charges and bond orders, in the DFT code, 3 runs (20 to 23 atoms): 65 to 209 s each on 8 vCPUs (AMD EPYC).", "PBE0-D3(BJ) relaxations and vibrations, in the DFT code (3 atoms): 54 s on 4 vCPUs (AMD EPYC).", "single points in four functionals, with PBE0's charges and bond orders, in the DFT code (3 atoms): 26 s on 4 vCPUs (AMD EPYC).", "CCSD(T) in a triple-zeta basis, and MP2 in a quadruple-zeta one, in the DFT code (23 atoms): 28 s on one H100.", "CCSD(T) in a triple-zeta basis, and MP2 in a quadruple-zeta one, in the DFT code (3 atoms): 8 s on 4 vCPUs (AMD EPYC).", "CCSD(T) in a triple-zeta basis, and MP2 in a quadruple-zeta one, in the DFT code (20 atoms): 142 s on 16 vCPUs (AMD EPYC).", "search for the saddle point, with the learned potential OrbMol-v2 (23 atoms): 571 s on 4 vCPUs (AMD EPYC).", "PBE0-D3(BJ) saddle search and vibrations, in the DFT code (23 atoms): 641 s on 8 vCPUs (AMD EPYC).", "CCSD(T) in a triple-zeta basis, and MP2 in a quadruple-zeta one, in the DFT code (23 atoms): 27 s on one H200."]}